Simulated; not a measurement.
{"material": "amorphous SiO₂/largely crystalline HfO₂ with an oxide layer of 75% Tl and 25% Al", "family": "dipole layers between amorphous silica and largely crystalline hafnia", "design": {"dopant": "Al", "codopant": "Tl", "share": 75}, "added_cations_1e14_per_cm2": {"Al": 1.81, "Tl": 5.44}, "method": "Learned potentials made this structure. NEP89 quenched the two films, and PET-MAD relaxed them, and then, with every mass set to 25 u, melted the middle of the stack at 5000 K, held it at 3200 K for 4.5 ps, cooled it to 1400 K in 9 ps and then to 100 K, and relaxed it. r²SCAN at 500 eV (PAW, Γ point, dipole correction) then relaxed it for up to 12 steps, towards 0.12 eV/Å. Atoms tagged 0 stayed where the potentials put them, and those tagged 2 moved as one body. The undoped stacks' and crystalline oxides' values were calculated beforehand in the DFT code, with the same PAW files. A threshold shift is the vacuum step of a blank, which is the same stack with a layer of HfO₂, less this stack's.", "check_against_measurements": "This method missed its check: for six elements, differences between mean shifts were 0.32 V off, where 0.25 was allowed and predicting no change gives 0.44. That supports a large change's direction, and not its size. The other quantities are unchecked. Measured with Al alone, in other stacks: +40 mV for each 10¹⁴/cm² (Suarez-Segovia et al., IEEE Electron Device Letters), and +0.12 V for 0.56 nm of its oxide (Zheng et al., IEEE Transactions on Electron Devices, 2022). No measured shift was compared for Tl.", "limits": "There is no silicon channel, gate metal or fixed charge, and the layer was put at the interface by hand. The potentials have no explicit long-range electrostatics. PET-MAD's energies favour large dipoles more than r²SCAN's do, so it probably exaggerates differences between layers. The slab's free faces can set its gap. The melt's height is fixed by an assumed volume for each oxide, which the added thickness mostly repeats.", "note": "This is one small glass. Its step scatters from glass to glass by 0.6 to 1.2 V, depending on the layer, so only the mean of many is a prediction. A state's shares are as the DFT code divides it among the atoms, and another division would give other shares.", "zero_of_the_shifts": "The blank only adds HfO₂ to HfO₂, which should shift nothing, yet its vacuum step lies 0.26 ± 0.05 V from that of the stack with no layer, for an unknown cause. So the zero of these shifts is unsure by about that much, and those from the blank were mostly more negative than the measured ones.", "threshold_shift_of_all_cells_V": {"mean": -1.077, "standard_error": 0.091, "cells": 123, "mean_from_the_stack_with_no_layer": -0.815}, "r2SCAN": {"vacuum_step_hafnia_less_silica_eV": -0.707, "slab_gap_eV": 3.76, "highest_filled_state_shares": {"O": 0.85, "Si": 0.01, "Hf": 0.04, "Tl": 0.11, "Al": 0.0}, "lowest_empty_state_shares": {"O": 0.4, "Si": 0.0, "Hf": 0.59, "Tl": 0.01, "Al": 0.0}, "threshold_shift_V": -0.384, "largest_force_left_eV_per_angstrom": 0.21, "dopants": {"Al": {"effective_coordination_number": 3.96, "oxygen_bond_angstrom": 1.773, "share_of_its_oxygens_on_Si": 0.38, "share_of_its_oxygens_on_Hf": 0.62}, "Tl": {"effective_coordination_number": 3.62, "oxygen_bond_angstrom": 2.67, "share_of_its_oxygens_on_Si": 0.7, "share_of_its_oxygens_on_Hf": 0.45}}, "Si_O_Si_bridges": 43, "oxygens_on_one_Si": 10, "O_O_bonds": 0}, "structure_from_the_learned_potentials": {"cell_angstrom": [10.5, 10.5, 29.0], "elements": "O O O Si O O Si Si O O O O O O Si O O Si Si O O O Si O O Si Si Si Si O O O Si Si O O O O O O O O O Si O Si O O O O O O Si Si Si O Si O Si O Si O O Si O Si Si O O O O O O O Hf Hf O O O Hf O O O Hf O Hf Hf O O O O Hf O Hf O O Hf O Hf O Hf O O Hf O Hf O O O O O O Hf O O O O Hf Hf Hf O O O O O Hf O Hf O O O Hf Hf Hf O O Hf O Hf O O O O O Tl O Tl O Tl O Al Tl O Al Tl O Tl O", "tags": "01010100010011000111100111110000001010000111001100110011100000001111001121211112211112222111111121111222212212222111221122211112121121122122112111111111111111", "positions_angstrom": [[1.491, 1.993, 8.757], [2.35, 4.179, 10.192], [9.067, 2.102, 5.251], [5.715, 3.89, 13.561], [9.126, 8.83, 7.409], [4.879, 3.23, 14.807], [10.117, 4.784, 8.133], [3.852, 3.66, 6.42], [1.049, 8.034, 7.475], [4.917, 5.202, 12.869], [8.272, 7.332, 5.408], [5.706, 0.946, 7.978], [7.316, 2.074, 9.831], [0.372, 10.187, 8.713], [5.2, 6.271, 7.035], [8.322, 10.027, 5.213], [3.523, 3.583, 7.98], [0.638, 0.937, 9.66], [2.968, 1.072, 11.538], [2.814, 1.924, 12.897], [1.692, 8.599, 11.831], [2.605, 4.09, 5.508], [10.39, 8.672, 8.411], [1.54, 0.608, 10.951], [1.082, 6.18, 11.528], [8.308, 1.064, 10.77], [0.38, 7.696, 11.458], [2.283, 1.527, 14.402], [1.323, 4.971, 5.882], [8.034, 4.657, 5.605], [4.728, 7.453, 6.029], [4.507, 6.543, 8.482], [7.152, 0.854, 8.729], [3.943, 8.838, 6.325], [2.162, 6.703, 9.296], [4.949, 4.838, 6.33], [10.422, 4.953, 9.681], [9.481, 3.463, 7.429], [6.614, 1.457, 5.532], [8.233, 0.871, 7.51], [0.058, 4.29, 5.143], [7.72, 10.265, 9.815], [3.766, 10.203, 11.965], [3.465, 7.639, 9.018], [1.112, 4.947, 7.51], [1.286, 8.006, 5.863], [9.772, 1.542, 10.243], [3.628, 1.969, 10.302], [4.82, 10.1, 5.898], [6.773, 6.34, 7.296], [1.691, 2.8, 15.213], [10.315, 7.974, 9.884], [9.26, 3.594, 5.812], [5.319, 1.043, 6.388], [2.755, 2.912, 9.258], [3.936, 7.714, 13.091], [3.308, 8.616, 11.895], [9.29, 6.03, 7.493], [9.034, 8.709, 5.784], [0.013, 8.662, 5.135], [8.076, 6.075, 6.412], [2.578, 8.879, 5.474], [1.52, 6.485, 5.385], [8.101, 0.973, 5.887], [6.254, 7.084, 14.252], [4.784, 6.506, 13.868], [1.437, 5.501, 10.121], [4.141, 5.879, 15.23], [3.565, 8.89, 7.904], [4.25, 2.17, 5.992], [3.938, 8.168, 10.458], [9.665, 7.69, 12.455], [6.816, 5.554, 23.159], [1.06, 0.452, 14.279], [4.104, 5.792, 23.259], [4.592, 9.264, 19.668], [0.753, 8.058, 15.461], [9.036, 3.241, 18.971], [0.866, 0.996, 17.22], [4.22, 1.889, 23.298], [8.128, 0.44, 23.301], [9.011, 10.167, 15.493], [8.163, 1.57, 20.936], [9.691, 8.703, 19.697], [0.945, 3.218, 18.361], [6.885, 7.482, 22.472], [1.322, 3.748, 21.69], [5.182, 7.504, 23.692], [10.402, 3.672, 23.278], [7.766, 8.556, 18.897], [2.033, 4.894, 20.123], [4.813, 4.218, 16.57], [3.49, 2.694, 17.255], [4.597, 0.966, 16.885], [0.331, 2.054, 21.038], [5.983, 2.834, 12.396], [9.478, 9.262, 23.094], [0.32, 7.154, 20.075], [3.732, 5.98, 19.698], [6.151, 10.26, 16.543], [0.402, 9.953, 15.864], [7.944, 8.24, 23.865], [8.231, 6.364, 21.328], [9.094, 5.291, 22.853], [5.611, 2.138, 21.865], [7.204, 2.203, 19.051], [2.634, 2.298, 22.217], [4.814, 5.579, 21.444], [8.974, 6.069, 18.365], [2.25, 5.204, 22.696], [2.898, 0.181, 23.458], [8.403, 9.195, 21.384], [6.306, 4.06, 21.711], [0.857, 5.828, 17.436], [3.404, 10.073, 21.129], [6.531, 4.008, 19.799], [10.177, 6.951, 23.338], [4.093, 9.118, 22.928], [10.002, 6.936, 16.546], [7.895, 9.625, 17.071], [4.551, 3.839, 23.773], [5.412, 0.199, 23.419], [7.939, 3.479, 22.757], [3.836, 5.356, 17.879], [6.501, 5.386, 16.806], [7.108, 6.698, 18.264], [8.546, 0.778, 18.197], [9.305, 1.983, 22.635], [3.05, 7.695, 20.282], [0.126, 0.534, 23.246], [10.014, 8.843, 17.648], [10.278, 1.588, 18.915], [6.748, 0.299, 21.793], [0.032, 4.983, 19.044], [5.344, 7.345, 19.126], [2.797, 7.532, 23.154], [1.607, 0.402, 21.725], [9.076, 5.883, 15.186], [1.214, 7.009, 21.947], [5.718, 8.953, 21.525], [0.374, 10.357, 19.928], [10.254, 4.952, 21.181], [0.756, 8.978, 22.061], [6.047, 0.407, 19.767], [7.43, 8.422, 12.143], [3.794, 10.231, 18.181], [5.854, 4.158, 10.403], [3.429, 0.735, 15.273], [5.923, 0.622, 13.552], [7.058, 4.517, 14.233], [7.302, 6.005, 15.245], [9.435, 5.064, 12.918], [8.207, 0.793, 12.298], [1.777, 2.578, 16.947], [3.074, 7.56, 16.619], [5.996, 2.49, 17.446], [9.068, 2.033, 14.279], [7.727, 7.593, 16.53]]}, "structure_after_r2SCAN": {"cell_angstrom": [10.5, 10.5, 29.0], "elements": "O O O Si O O Si Si O O O O O O Si O O Si Si O O O Si O O Si Si Si Si O O O Si Si O O O O O O O O O Si O Si O O O O O O Si Si Si O Si O Si O Si O O Si O Si Si O O O O O O O Hf Hf O O O Hf O O O Hf O Hf Hf O O O O Hf O Hf O O Hf O Hf O Hf O O Hf O Hf O O O O O O Hf O O O O Hf Hf Hf O O O O O Hf O Hf O O O Hf Hf Hf O O Hf O Hf O O O O O Tl O Tl O Tl O Al Tl O Al Tl O Tl O", "tags": "01010100010011000111100111110000001010000111001100110011100000001111001121211112211112222111111121111222212212222111221122211112121121122122112111111111111111", "positions_angstrom": [[1.491, 1.993, 8.757], [2.3, 4.233, 10.181], [9.067, 2.102, 5.251], [5.795, 4.365, 14.038], [9.126, 8.83, 7.409], [4.849, 3.881, 15.275], [10.117, 4.784, 8.133], [3.852, 3.66, 6.42], [1.049, 8.034, 7.475], [4.983, 5.558, 13.146], [8.272, 7.332, 5.408], [5.706, 0.946, 7.978], [7.246, 2.05, 9.863], [0.429, 10.148, 8.85], [5.2, 6.271, 7.035], [8.322, 10.027, 5.213], [3.523, 3.583, 7.98], [0.615, 0.988, 9.709], [2.897, 1.347, 11.629], [2.845, 2.376, 12.874], [1.628, 8.761, 11.597], [2.605, 4.09, 5.508], [10.39, 8.672, 8.411], [1.451, 0.903, 11.084], [1.029, 6.277, 11.525], [8.248, 1.025, 10.768], [0.332, 7.789, 11.386], [2.192, 2.382, 14.409], [1.323, 4.971, 5.882], [8.034, 4.657, 5.605], [4.728, 7.453, 6.029], [4.507, 6.543, 8.482], [7.152, 0.854, 8.729], [3.943, 8.838, 6.325], [2.178, 6.75, 9.332], [4.949, 4.838, 6.33], [10.401, 4.981, 9.681], [9.481, 3.463, 7.429], [6.614, 1.457, 5.532], [8.233, 0.871, 7.51], [0.058, 4.29, 5.143], [7.711, 10.236, 9.781], [3.642, 10.44, 12.0], [3.487, 7.67, 9.033], [1.112, 4.947, 7.51], [1.286, 8.006, 5.863], [9.692, 1.529, 10.213], [3.623, 2.087, 10.329], [4.82, 10.1, 5.898], [6.773, 6.34, 7.296], [1.7, 3.775, 15.109], [10.218, 7.906, 9.827], [9.26, 3.594, 5.812], [5.319, 1.043, 6.388], [2.728, 2.964, 9.255], [3.785, 8.002, 13.034], [3.227, 8.863, 11.791], [9.29, 6.03, 7.493], [9.034, 8.709, 5.784], [0.013, 8.662, 5.135], [8.076, 6.075, 6.412], [2.578, 8.879, 5.474], [1.52, 6.485, 5.385], [8.101, 0.973, 5.887], [6.1, 7.692, 14.305], [4.69, 6.975, 13.934], [1.396, 5.563, 10.135], [3.94, 6.57, 15.313], [3.565, 8.89, 7.904], [4.25, 2.17, 5.992], [3.95, 8.339, 10.424], [9.677, 7.919, 12.435], [6.545, 7.012, 23.325], [0.871, 1.45, 14.299], [3.833, 7.249, 23.424], [4.332, 10.629, 19.828], [0.509, 9.313, 15.645], [8.864, 4.643, 19.181], [0.659, 2.277, 17.306], [3.949, 3.346, 23.464], [7.857, 1.897, 23.466], [8.823, 11.521, 15.632], [7.911, 3.017, 21.129], [9.438, 10.166, 19.884], [0.656, 4.61, 18.192], [6.614, 8.939, 22.638], [1.051, 5.205, 21.855], [4.911, 8.962, 23.857], [10.13, 5.129, 23.444], [7.517, 9.965, 19.067], [1.782, 6.228, 20.22], [4.632, 5.37, 16.864], [3.226, 3.891, 17.375], [4.466, 2.261, 16.872], [0.086, 3.515, 21.16], [6.198, 3.191, 13.018], [9.207, 10.719, 23.26], [0.078, 8.65, 20.245], [3.494, 7.368, 19.848], [6.044, 11.643, 16.443], [0.192, 11.216, 16.019], [7.673, 9.697, 24.031], [7.96, 7.822, 21.493], [8.823, 6.749, 23.018], [5.34, 3.596, 22.031], [6.995, 3.585, 19.282], [2.363, 3.756, 22.382], [4.543, 7.036, 21.61], [8.73, 7.441, 18.559], [1.979, 6.662, 22.861], [2.628, 1.638, 23.624], [8.132, 10.653, 21.549], [6.035, 5.518, 21.876], [0.631, 7.259, 17.619], [3.112, 11.489, 21.265], [6.296, 5.41, 19.976], [9.906, 8.409, 23.504], [3.822, 10.576, 23.094], [9.711, 8.306, 16.772], [7.705, 11.023, 17.239], [4.28, 5.296, 23.939], [5.141, 1.657, 23.584], [7.668, 4.936, 22.923], [3.698, 6.605, 18.077], [6.317, 6.631, 16.997], [6.871, 8.096, 18.378], [8.342, 2.181, 18.379], [9.034, 3.441, 22.801], [2.806, 9.09, 20.391], [-0.145, 1.991, 23.411], [9.777, 10.237, 17.81], [10.087, 3.004, 18.994], [6.477, 1.756, 21.958], [-0.193, 6.32, 19.16], [5.095, 8.718, 19.255], [2.526, 8.989, 23.32], [1.336, 1.86, 21.891], [8.856, 7.068, 15.502], [0.942, 8.466, 22.112], [5.447, 10.41, 21.691], [0.15, 11.808, 20.063], [10.022, 6.45, 21.341], [0.484, 10.435, 22.227], [5.83, 1.847, 19.949], [7.409, 8.373, 11.985], [3.739, 11.446, 18.193], [5.745, 4.14, 10.827], [3.223, 1.623, 15.412], [5.878, 0.697, 13.85], [7.058, 5.15, 14.684], [7.157, 6.762, 15.4], [10.312, 5.795, 14.012], [8.065, 0.764, 12.29], [1.564, 3.788, 16.899], [2.936, 8.694, 16.482], [5.76, 3.773, 17.727], [8.913, 2.722, 13.613], [7.505, 9.018, 16.717]]}, "run_times": ["melt and quench of 2 cells with the learned potential PET-MAD, 64 runs (158 atoms): 2,006 to 5,754 s each on 4 vCPUs (AMD EPYC, Intel Xeon).", "r²SCAN relaxation, 123 runs (158 atoms): 98 to 1,261 s each on 16 vCPUs (AMD EPYC, Intel Xeon).", "HSE06 single point, 4 runs (158 atoms): 378 to 661 s each on 16 vCPUs (AMD EPYC, Intel Xeon)."]}